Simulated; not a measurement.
{"formula": "K3OBr", "space_group": "Pm-3m", "property": "spin–orbit splittings at the band edges", "method": {"name": "r²SCAN with spin–orbit coupling", "program": "dft", "known_error": "In our tests on 11 semiconductors with no atom heavier than tellurium, r²SCAN's split-off energies were typically 5% under the measured ones (in Carrier and Wei, arXiv:cond-mat/0403409), while its gaps are usually too narrow, and its spin splittings have had only one test against measurement (Sakano et al., arXiv:1205.3005)."}, "notes": ["The bands, and so the gap, were made self-consistent with spin–orbit coupling, with no atom moved.", "The crystal has an inversion, which with time reversal keeps every level twofold, so no band's spins are split.", "The remaining notes are on the crystal's structure and ground state.", "The gap in r²SCAN+rVV10 is typically 20 to 30% too narrow, by our tests."], "structure": {"cell": {"a": 5.149}, "sites": [["K", "3c", 0, 0.5, 0.5], ["O", "1b", 0.5, 0.5, 0.5], ["Br", "1a", 0, 0, 0]], "relaxed_in": "r²SCAN+rVV10", "starting_structure": "a calculated one from the Materials Project"}, "values": {"r²SCAN_gap_without_the_coupling_eV": 1.4, "r²SCAN_gap_with_the_coupling_eV": 1.39, "valence_top_at": "Γ", "conduction_bottom_at": "Γ", "valence_split_off_energy_eV": 0.023, "valence_spin_splitting_meV": 0, "valence_spin_splitting_coefficient_α_eV_Å": 0, "conduction_spin_splitting_meV": 0, "conduction_spin_splitting_coefficient_α_eV_Å": 0}, "ground_state": {"method": "r²SCAN+rVV10", "program": "dft", "energy_above_hull_meV_per_atom": 3, "magnetic_order": "none"}, "notes_on_the_results": {"notes": ["Without the coupling, the valence edge at Γ is a threefold level. With it, the edge there is fourfold, counting spins, and a twofold level lies 23 meV lower, which is the split-off energy.", "Without the coupling, the conduction edge isn't a threefold level that lies clear of the other bands, so it gets no split-off energy."]}, "run_times": {"this_property": ["r²SCAN single point, 2 runs (5 atoms): 4 s (5×5×5 k-mesh) and 6 s (7×7×7 k-mesh) on 4 vCPUs (AMD EPYC).", "r²SCAN single point with band energies, 2 runs (5 atoms, 5×5×5 k-mesh): 5 s (bands at 2 k-points) and 7 s (bands at 36 k-points) on 4 vCPUs (AMD EPYC).", "r²SCAN+SOC single point with band energies (5 atoms, 5×5×5 k-mesh, with a search for the band edges over many further k-points): 4 s on 16 vCPUs (AMD EPYC).", "Together these used 2.5 vCPU-minutes."]}}